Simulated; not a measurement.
{"formula": "LiNbO3", "space_group": "R3c", "property": "effective masses", "method": {"name": "r²SCAN without spin–orbit coupling or phonons, as the bare bands' conductivity masses, averaged over each edge's carriers at 300 K", "program": "The DFT code and BoltzTraP2 26.3.1", "known_error": "We have no test on bands as narrow as its holes', whose masses depend strongly on the functional, and whose real carriers often hop as small polarons, while in our tests the electrons' masses of 12 semiconductors were 8% off HSE06's."}, "notes": ["A carrier's mass is the harmonic mean over directions.", "The distance to the next band is the least at one k-point, among the states within 0.1 eV of the edge.", "Coordinates of k are in the reciprocal axes of the conventional cell.", "The remaining notes are on the crystal's structure and ground state.", "In a wide-gap oxide of Ti, V, Nb, Ta, Mo or W, the gap in r²SCAN is typically 0 to 15% below the measured edge of absorption, by our tests."], "values": {"electron_mass_mₑ": 1.6, "electron_masses_by_direction_mₑ": {"in the ab plane": 1.9, "along c": 1.2}, "electron_density_of_states_mass_mₑ": 7.9, "effective_density_of_conduction_states_at_300_K_per_cm3": 5.6e+20, "conduction_bottom_at": "near k = (0.23, 0.38, 1)", "distance_to_the_next_conduction_band_eV": 0.0, "hole_mass_mₑ": 3.7, "hole_masses_by_direction_mₑ": {"in the ab plane": 3.2, "along c": 5.3}, "hole_density_of_states_mass_mₑ": 8.8, "effective_density_of_valence_states_at_300_K_per_cm3": 6.5e+20, "valence_top_at": "near k = (0, 0, 0.43)", "distance_to_the_next_valence_band_eV": 0.0}, "structure": {"cell": {"a": 5.138, "c": 13.885}, "sites": [["Li", "6a", 0, 0, 0], ["Nb", "6a", 0, 0, 0.218], ["O", "18b", 0.0448, 0.3436, 0.281]], "relaxed_in": "r²SCAN", "starting_structure": "a calculated one from the Materials Project"}, "ground_state": {"method": "r²SCAN", "program": "dft", "energy_above_hull_meV_per_atom": 0, "magnetic_order": "none"}, "notes_on_the_results": {"notes": ["Two bands meet at the valence top, to within 5 meV.", "The remaining notes are on the crystal's structure and ground state.", "The crystal's relaxation began in space group P1 with 40 atoms in the primitive cell, and ended within 0.03 Å of the higher symmetry of space group R3c."]}, "run_times": {"this_property": ["r²SCAN single point with band energies, 3 runs (10 atoms, 108 k-points): from 6 s (bands at 1 k-point) to 15 s (bands at 114 k-points) on 4 vCPUs (AMD EPYC), summing to 31 s.", "r²SCAN single point with band energies, 4 runs (10 atoms, 108 k-points): from 7 s (bands at 290 k-points) to 12 s (bands at 320 k-points) on 16 vCPUs (AMD EPYC), summing to 38 s.", "BoltzTraP2, band interpolation and Boltzmann transport (10 atoms, 9 bands, 686 irreducible k-points): 45 s on 4 vCPUs (AMD EPYC).", "Together these used 15 vCPU-minutes."]}}